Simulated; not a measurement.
{"formula": "Pt3AuZn8", "space_group": "I4/mmm", "property": "Bader charges", "method": {"name": "r²SCAN, with Bader's analysis of the density", "program": "our DFT code", "known_error": "In our tests on over 100 crystals, our DFT code's and VASP's mean charges of an element differed by 0.01 e in the median, and by about 0.3 e at most, in perchlorates, where our DFT code's match a calculation with all the electrons."}, "notes": ["A Bader charge is not an oxidation state: in a salt it's usually smaller, and in an alloy it also counts how the atoms share the space.", "Our own script averages the atoms' charges, and gives any maximum of the density on a bond between two like atoms of a non-metal or metalloid to those atoms.", "Electrons between the atoms, as in an electride, count as an atom's unless the density has a maximum there.", "The values leave out spin–orbit coupling."], "structure": {"cell": {"a": 5.915, "c": 11.944}, "sites": [["Pt", "2a", 0, 0, 0], ["Pt", "4d", 0, 0.5, 0.25], ["Au", "2b", 0, 0, 0.5], ["Zn", "16m", 0.244, 0.244, 0.1279]], "relaxed_in": "r²SCAN", "starting_structure": "a calculated one from the Alexandria database"}, "values": {"mean_charges_e": {"Pt": -1.12, "Au": -0.87, "Zn": 0.53}, "mean_basin_volumes_Å3": {"Pt": 23.9, "Au": 24.6, "Zn": 14.1}}, "ground_state": {"method": "r²SCAN", "program": "our DFT code", "energy_above_hull_meV_per_atom": 93, "magnetic_order": "none"}, "notes_on_the_results": {"notes": ["The remaining notes are on the crystal's structure and ground state.", "The crystal's relaxation began in space group Fmmm with 12 atoms in the primitive cell, and ended within 0.03 Å of the higher symmetry of space group I4/mmm."]}, "run_times": {"this_property": ["Our DFT code, r²SCAN single point with Bader charges (12 atoms, 432 k-points): 20 s on 16 vCPUs (Intel Xeon)."]}}